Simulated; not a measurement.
{"formula": "AgCmSe2", "space_group": "P-42_1m", "property": "electric field gradients and quadrupole couplings", "method": {"name": "r²SCAN+rVV10", "program": "dft", "known_error": "In our tests on 74 crystals, none a known magnet or with a U, 83 quadrupole couplings lay typically 10% from the measured ones, but small ones can be far off, and in four salts with nearly degenerate d orbitals Fe's Mössbauer splittings were mostly 1.6 to 3 times too large."}, "notes": ["The gradients are for atoms at rest. Vzz is the tensor's principal value of largest size.", "Spin–orbit coupling is left out, which can move the gradients at and beside Cm. In our tests it moved some heavy elements' by next to nothing, and Bi's in Bi₂Se₃ by over half.", "The gradients are those of the magnetic state, whose order, uneven filling of the orbitals or slight distortion can give a site a gradient or an asymmetry that the structure's symmetry forbids. Where it makes a site's atoms differ, the largest is given.", "The remaining notes are on the crystal's structure and ground state.", "Nearly all the compounds of Cm from which the hull is built are copies of like elements' compounds, so a missing competing phase is likelier than usual.", "The gap in r²SCAN+rVV10 is typically 20 to 30% too narrow, by our tests.", "r²SCAN+rVV10 can choose the wrong magnetic order, or give one to a crystal that really has none."], "structure": {"cell": {"a": 6.823, "c": 4.339}, "sites": [["Ag", "2a", 0, 0, 0], ["Cm", "2c", 0, 0.5, 0.2161], ["Se", "4e", 0.2026, 0.7026, 0.7252]], "relaxed_in": "r²SCAN+rVV10", "starting_structure": "a guess, made by putting other elements into another crystal's structure, with its cell estimated from like compounds, by learned potentials and a fit to DFT's volumes"}, "values": {"sites": {"Ag": {"Vzz_1e21_V_per_m2": 5.45, "asymmetry": 0.0, "Vzz_axis": "along c"}, "Cm": {"Vzz_1e21_V_per_m2": null}, "Se": {"Vzz_1e21_V_per_m2": 10.5, "asymmetry": 0.62}}}, "ground_state": {"method": "r²SCAN+rVV10", "program": "dft", "energy_above_hull_meV_per_atom": 7, "magnetic_order": "antiferromagnetic"}, "notes_on_the_results": {"notes": ["In 10²¹ V/m², Vzz comes out as +4.16 (asymmetry 0.18) at Cm. That isn't given as a value, since the f shell may be partly filled, and this calculation can't be relied on for which of its orbitals are filled.", "By Löwdin's projections, Ag's d orbitals hold 9.87 electrons, and dxy + dx²−y² − (dxz + dyz)/2 − dz² is −0.03, with z along the axis of Vzz. These counts move charge from anions to cations, so they compare only between sites with like neighbours, and to about 0.03 electron. A positive imbalance makes Vzz more positive, but uneven p orbitals, which aren't counted, often outweigh it."]}, "run_times": {"this_property": ["r²SCAN+rVV10 single point with electric field gradients (16 atoms, 96 k-points, spin-polarised): 69 s on 16 vCPUs (Intel Xeon).", "r²SCAN+rVV10 single point (16 atoms, 96 k-points, spin-polarised): 49 s on 16 vCPUs (AMD EPYC).", "Together these used 31 vCPU-minutes."]}}